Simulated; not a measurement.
{"formula": "Cd3PtO2(BO3)2", "space_group": "C2/m", "property": "band gap", "method": {"name": "HSE06, without phonons or spin–orbit coupling, but for the values that name the coupling", "program": "dft", "known_error": "We have no test on such crystals, and in our tests on nine compounds of Pd, Pt or Ir without moments, none an oxide, fluoride or chloride, HSE06 missed the measured gap by 0.3 eV on average, either way."}, "notes": ["If this gap lies between the filled and the empty d levels of Pt, excitations within that shell can absorb light far below it.", "HSE06's band edges were sought on its k-mesh, at points where the ground state's bands lie at or near their edges, and where its own levels pointed to a narrower gap. So a place that symmetry doesn't fix is usually taken from those bands, and is only rough.", "The change that spin–orbit coupling makes to the gap is from HSE06 made self-consistent with it.", "Coordinates of k are in the reciprocal axes of the conventional cell."], "structure": {"cell": {"a": 17.605, "b": 3.277, "c": 5.648, "beta": 90.54}, "sites": [["Cd", "2a", 0, 0, 0], ["Cd", "4i", 0.186, 0, 0.6962], ["Pt", "2d", 0, 0.5, 0.5], ["B", "4i", 0.3549, 0, 0.81], ["O", "4i", 0.0539, 0, 0.6428], ["O", "4i", 0.3113, 0, 0.6098], ["O", "4i", 0.3293, 0, 0.0346], ["O", "4i", 0.4358, 0, 0.7914]], "relaxed_in": "r²SCAN", "starting_structure": "a guess, made by putting other elements into another crystal's structure, and relaxing or resizing it with learned potentials"}, "values": {"band_gap_eV": 3.38, "gap_type": "direct", "valence_top_at": "near k = (0, 0.52, 0)", "conduction_bottom_at": "near k = (0, 0.52, 0)", "least_direct_gap_eV": 3.38, "band_gap_with_spin_orbit_eV": 3.44, "least_direct_gap_with_spin_orbit_eV": 3.44}, "ground_state": {"method": "r²SCAN", "program": "dft", "energy_above_hull_meV_per_atom": 0, "band_gap_eV": 2.0, "band_gap_with_spin_orbit_eV": 2.05, "magnetic_order": "none"}, "notes_on_the_results": {"notes": ["The valence bands are as high at a point near k = (0.59, 0, 0.04), to within 0.01 eV.", "The conduction bands are as low at the zone-boundary point k = (0.5, 0.5, 0), to within 0.01 eV."]}, "run_times": {"this_property": ["HSE06 single point with band energies, 2 runs (14 atoms): 6 s (25 k-points, bands at 3 k-points) and 26 s (64 k-points, bands at 5 k-points) on 16 vCPUs.", "HSE06+SOC single point with band energies (14 atoms, 25 k-points, bands at 3 k-points): 44 s on 16 vCPUs (AMD EPYC).", "Together these used 20 vCPU-minutes."]}}